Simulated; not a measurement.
{"formula": "MgBeSi2As4", "space_group": "I-4", "property": "large polarons", "method": {"name": "r²SCAN, by Fröhlich's model and Feynman's solution of it, from the band masses, the Born charges and the vibrations at Γ", "program": "dft", "known_error": "In our tests on six simple semiconductors and halides, the electrons' coupling lay within 20% of the value that follows from measurements in five (listed by Devreese, arXiv:cond-mat/0004497) and was half of it in CuCl (whose measured phonon we took from memory), and holes, edges of d or f bands and compounds of Pb, Bi or Po weren't tested."}, "notes": ["Spin–orbit coupling is left out. Where an edge is made of the levels of As, other than s levels, it can change that carrier's mass severalfold, and the other values change with the mass.", "Masses are in electron masses, at the polar phonons' energy from each band edge, and α is the Fröhlich coupling. The model leaves out short-range forces, which can trap a carrier whatever its α.", "Here k is in the reciprocal vectors of the cell that is given.", "The remaining notes are on the crystal's structure and ground state.", "The gap in r²SCAN is typically 20 to 30% too narrow, by our tests."], "caution": "Some of these results are doubtful; see the notes after them.", "values": {"electron_frohlich_coupling": 0.169, "electron_polaron_binding_meV": 8.3, "electron_polaron_mass_m_e": 0.4, "hole_frohlich_coupling": 0.221, "hole_polaron_binding_meV": 11, "hole_polaron_mass_m_e": 0.54, "mean_longitudinal_polar_phonon_meV": 49}, "structure": {"cell": {"a": 5.576, "c": 10.884}, "sites": [["Mg", "2a", 0, 0, 0], ["Be", "2c", 0, 0.5, 0.25], ["Si", "2b", 0, 0, 0.5], ["Si", "2d", 0, 0.5, 0.75], ["As", "8g", 0.2299, 0.2408, 0.3665]], "relaxed_in": "r²SCAN", "starting_structure": "a calculated one from the Open Quantum Materials Database"}, "ground_state": {"method": "r²SCAN", "program": "dft", "energy_above_hull_meV_per_atom": 47, "magnetic_order": "none"}, "notes_on_the_results": {"notes": ["ε∞ is 9.40 and ε₀ is 11.1, and 1/ε∞ − 1/ε₀, as a mean over directions, is 0.0159. The longitudinal polar modes that screen most lie between 41 and 57 meV.", "Electrons, at Γ: the conductivity mass is 0.39, and α uses ⟨√m⟩² = 0.40. Summed over the polar modes, α is 0.17, and with a mean phonon of 49 meV the length √(ħ/2mω) is 13.8 Å. The polaron is bound by 8.3 meV, and its mass is 0.40. Another valley at a point near k = (0.14, 0, 1), 0.12 eV further from the gap, is left out.", "Holes, at Γ: the conductivity mass is 0.52, and α uses ⟨√m⟩² = 0.69, over 3 bands. Summed over the polar modes, α is 0.22, and with a mean phonon of 49 meV the length √(ħ/2mω) is 10.6 Å. The polaron is bound by 11.0 meV, and its mass is 0.54. By direction and band, the masses run from about 0.13 to 4.0 or more, so one mass stands for them only roughly.", "Each band within 0.12 eV of an edge is calculated out to 0.4 Å⁻¹ from it, and interpolated smoothly between the calculated directions. The conductivity mass is from the carriers' mean squared speed in those bands, by Boltzmann's weights. Their kT is set to two fifths of the phonons' energy, so that a parabolic band's current would be carried at that energy.", "For the coupling and the range of masses, a band is taken as a parabola in each direction, which understates α and the polaron's mass where it flattens further out. Where it doesn't reach the phonons' energy, the parabola is fitted where it comes nearest to that, and is rough. In the coupling, a split-off band counts by its Boltzmann factor at 300 K, or is left out if it's over 0.04 eV away and flat in some direction. A polaron's mass is the conductivity mass times the factor that Feynman's whole solution gives for the ellipsoid that best fits its band.", "With so narrow a calculated gap, ε∞ and a light band's mass can be far off, and the polarons' values with them."]}, "run_times": {"this_property": ["r²SCAN DFPT Γ-point phonons, permittivity and Born charges with their ground state (8 atoms, 128 k-points, further k-points of its own for the field's response): 50 s on 16 vCPUs (AMD EPYC).", "r²SCAN single point with band energies, 5 runs (8 atoms, 4×4×4 k-mesh): from 11 s (bands at 15 k-points) to 24 s (bands at 169 k-points) on 4 vCPUs, summing to 73 s.", "Together these used 18 vCPU-minutes."]}}